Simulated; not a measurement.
{"formula": "AgCuAl2Te4", "space_group": "I-42m", "property": "self-trapping of a carrier as a small polaron", "of": {"carrier": "electron"}, "method": {"name": "r²SCAN+rVV10 supercell at one k-point, searched from several distortions in PBEsol, with the carrier's self-interaction avoided by taking its energy from an orbital of the distorted, neutral cell and its forces from a run with a twentieth of it", "program": "VASP 6.6.1, with our DFT code for the permittivities", "known_error": "In 34 cases in oxides and halides, of which only three were free holes, it agreed with measurement on whether a carrier traps itself."}, "notes": ["A starting distortion around a single atom was calculated for Al, and for no other element.", "The values leave out spin–orbit coupling.", "The remaining notes are on the crystal's structure and ground state.", "r²SCAN+rVV10 puts Cu's and Ag's filled d levels too high, so such a compound's gap is typically 0.6 to 1.1 eV too narrow, and can close.", "With spin–orbit coupling a gap in r²SCAN+rVV10 is usually too narrow, so it needn't be nearer the real one than the gap without."], "values": {"trapping_energy_eV": 0.0}, "structure": {"cell": {"a": 6.072, "c": 12.382}, "sites": [["Ag", "2a", 0, 0, 0], ["Cu", "2b", 0, 0, 0.5], ["Al", "4d", 0, 0.5, 0.25], ["Te", "8i", 0.2368, 0.2368, 0.3747]], "relaxed_in": "r²SCAN+rVV10", "starting_structure": "a calculated one from the Alexandria database"}, "ground_state": {"method": "r²SCAN+rVV10", "program": "our DFT code", "energy_above_hull_meV_per_atom": 22, "magnetic_order": "none"}, "notes_on_the_results": {"notes": ["The supercell has 48 atoms, and its images lie 11.4 Å apart. In that cell, at one mean-value k-point, away from Γ, VASP relaxed two starting distortions with PBEsol, in which none bound the electron, and then the likeliest of them with r²SCAN+rVV10. In r²SCAN+rVV10, at that k-point, the undistorted cell's lowest empty orbital is 50% on Te, 39% on Al and 7% on Cu, counting only what lies within spheres about the atoms, which would miss much of it if it is s-like.", "No self-trapped electron was found. From the likeliest starting structure it spread too far to count as localised in both functionals, even when the forces that it exerts on the atoms were artificially increased. So the trapping energy is given as 0. A large polaron, wider than the cell, isn't ruled out."]}, "run_times": {"this_property": ["Our DFT code, r²SCAN single point, 2 runs (8 atoms): 7 s (36 k-points) and 14 s (200 k-points) on 4 vCPUs (AMD EPYC).", "Our DFT code, r²SCAN single point with band energies, 2 runs (8 atoms, 36 k-points): 10 s (bands at 14 k-points) and 15 s (bands at 49 k-points) on 4 vCPUs (AMD EPYC).", "Our DFT code, r²SCAN DFPT Γ-point phonons, permittivity and Born charges with their ground state (8 atoms, 5×5×5 k-mesh, 9×9×9 k-mesh for the density and further k-points of its own for the field's response): 2.0 min on 16 vCPUs (AMD EPYC).", "pydefect, finite-size charge corrections: 2 s on 4 vCPUs (AMD EPYC)."]}}